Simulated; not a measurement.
{"formula": "Ag2GeS3", "space_group": "Cmc2_1", "property": "surface energy and band edges", "of": {"face": "(1 0 0)", "termination": "AgS, with GeS at 1.84 Å beneath it as cut"}, "method": {"name": "r²SCAN on a slab, with HSE06 for the band edges that are marked so", "program": "dft", "known_error": "In our tests on ten faces, ionisation energies were on average 0.4 eV off in HSE06 and 0.8 in r²SCAN, and up to 1.1 and 1.7 too low (MgO), and seven faces' affinities 0.3 and 0.4 eV off on average, and up to 0.9 and 1.2; the surface energy is untested."}, "notes": ["The cut breaks 8.8 Ag–S (2.59 Å) bonds per nm², for the two new faces together.", "The slab is bare and stoichiometric. A learned potential (PET-OMat) chose its cut and starting positions, from which r²SCAN relaxed it, with its middle held. A reconstruction may have been missed.", "The remaining notes are on the crystal's structure and ground state.", "r²SCAN puts Cu's and Ag's filled d levels too high, so such a compound's gap is typically 0.6 to 1.1 eV too narrow, and can close."], "structure": {"cell": {"a": 11.823, "b": 7.039, "c": 6.45}, "sites": [["Ag", "8b", 0.1553, 0.1472, 0], ["Ge", "4a", 0, 0.3411, 0.4718], ["S", "4a", 0, 0.3587, 0.8354], ["S", "8b", 0.1563, 0.196, 0.389]], "relaxed_in": "r²SCAN", "starting_structure": "a calculated one from the Materials Project", "slab": {"atoms": 36, "thickness_A": 17.7, "surface_cell": {"a": 6.45, "b": 7.04, "gamma": 90.0}}}, "values": {"surface_energy_J_per_m2": 0.18, "ionisation_energy_eV": 5.75, "electron_affinity_eV": 4.81, "ionisation_energy_hse06_eV": 6.21, "electron_affinity_hse06_eV": 4.58, "gap_at_face_eV": 0.94, "tensile_surface_stress_averaged_over_directions_N_per_m": -0.1, "outer_atoms_move_out_from_slab_middle_A": {"Ag": -0.59, "S": 0.05}}, "ground_state": {"method": "r²SCAN", "program": "dft", "energy_above_hull_meV_per_atom": 0, "magnetic_order": "none"}, "run_times": {"this_property": ["The learned potential PET-OMat, first guess at the structure, which DFT may not use (12 atoms): 11 s on 4 vCPUs (AMD EPYC).", "The learned potential PET-OMat, screening and relaxations of candidate slabs, 3 runs (at most 128 atoms): from 49 s (1 face) to 6.1 min (12 faces) on 16 vCPUs, summing to 8.0 min.", "r²SCAN relaxation in a fixed cell, 7 runs (cell with vacuum): from 63 s (24 atoms, 16 k-points, 5 steps) to 3.4 min (36 atoms, 8 k-points, 6 steps) on 16 vCPUs, summing to 16 min.", "r²SCAN single point, 7 runs: from 24 s (12 atoms, 150 k-points) to 79 s (36 atoms, 6 k-points, cell with vacuum) on 4 vCPUs (AMD EPYC), summing to 5.0 min.", "r²SCAN single point, 6 runs (cell with vacuum): from 21 s (24 atoms, 25 k-points) to 78 s (60 atoms, 15 k-points) on 16 vCPUs, summing to 3.4 min.", "r²SCAN single point with band energies, 3 runs (cell with vacuum): from 71 s (36 atoms, 25 k-points, bands at 16 k-points) to 8.6 min (60 atoms, 15 k-points, bands at 14 k-points) on 16 vCPUs (AMD EPYC), summing to 11 min.", "r²SCAN single point with band energies, 2 runs (12 atoms, bands at 1 k-point): 13 s (64 k-points) and 17 s (105 k-points) on 4 vCPUs (AMD EPYC).", "HSE06 single point with band energies (12 atoms, 64 k-points, bands at 1 k-point): 93 s on 16 vCPUs (AMD EPYC).", "HSE06 single point, 3 runs (cell with vacuum): from 3.5 min (24 atoms, 9 k-points) to 14 min (36 atoms, 6 k-points) on 16 vCPUs, summing to 22 min.", "Together these used 17 vCPU-hours.", "These runs were for 4 cuts of its faces together."]}}